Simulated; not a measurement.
{"formula": "TlUV2O8", "space_group": "P-3m1", "property": "band gap", "method": {"name": "HSE06, without phonons or spin–orbit coupling", "program": "dft", "known_error": "We have no test on such magnets, and in our tests on four magnetic dioxides of actinides HSE06 missed the measured gap by 0.3 eV on average."}, "notes": ["The least direct gap is taken within one spin.", "Spin–orbit coupling, which is left out, may narrow this gap.", "In our tests on 202 insulators with thallium, it took 0.15 eV off the gap in the median, and up to 1.0.", "The remaining notes are on the crystal's structure and ground state.", "The ground state's moments on uranium are the spins alone, without the orbital moments that spin–orbit coupling brings. The real moments on uranium, and their order, may be quite different, or they may vanish.", "r²SCAN+U can choose the wrong magnetic order, or give one to a crystal that really has none."], "caution": "The crystal's structure or ground state is in some doubt; see the notes after the results.", "structure": {"cell": {"a": 5.814, "c": 7.614}, "sites": [["Tl", "1a", 0, 0, 0], ["U", "1b", 0, 0, 0.5], ["V", "2d", "1/3", "2/3", 0.2546], ["O", "2d", "1/3", "2/3", 0.0432], ["O", "6i", 0.1693, 0.8307, 0.3306]], "relaxed_in": "r²SCAN+U (U = 1 eV on uranium and 1 eV on V)", "starting_structure": "a calculated one from the Alexandria database"}, "values": {"band_gap_eV": 3.35, "gap_type": "indirect, but nearly direct", "valence_top_at": "H", "conduction_bottom_at": "A", "least_direct_gap_eV": 3.37, "least_direct_gap_at": "A", "band_gap_with_spin_orbit_eV": null, "sizes_of_the_largest_moments_within_atomic_spheres_μB": {"U": 0.88}}, "ground_state": {"method": "r²SCAN+U", "program": "dft", "energy_above_hull_meV_per_atom": 0, "band_gap_eV": 2.06, "band_gap_with_spin_orbit_eV": 1.79, "magnetic_order": "ferromagnetic", "kind_of_order_is_decided_in_this_method": false}, "notes_on_the_results": {"notes": ["Both edges belong to the majority spin.", "HSE06 with spin–orbit coupling isn't set up here for magnets. The change that the coupling makes in r²SCAN+U would leave a gap of 3.08 eV, but what it does to this partly filled shell there needn't hold in HSE06.", "The remaining notes are on the crystal's structure and ground state.", "The magnetic order is undecided, since the lowest states are too close to rank with confidence."]}, "run_times": {"this_property": ["HSE06 single point with band energies, 2 runs (12 atoms, 36 k-points, bands at 3 k-points, spin-polarised): 48 to 66 s each on 16 vCPUs.", "PBEsol+U single point, 2 runs (12 atoms, 18 k-points, spin-polarised): 8 to 17 s each on 4 vCPUs (Intel Xeon).", "PBEsol+U search for the lowest filling of the orbitals (12 atoms, 18 k-points, spin-polarised, light settings): 66 s on 4 vCPUs (Intel Xeon).", "Together these used 36 vCPU-minutes."]}}